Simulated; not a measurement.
{"formula": "PtCu3", "space_group": "Pm-3m", "property": "relaxed structure and ground state", "method": {"name": "optB86b-vdW", "program": "VASP 6.6.1", "in_general": "The crystal is relaxed with density functional theory in VASP, a plane-wave PAW code, using optB86b-vdW, a nonlocal van der Waals functional, with spin. DFT starts from a learned potential's guess (PET-MAD or PET-OMat) where that lies near the starting structure, and from the starting structure too where the guess goes far. A few collinear magnetic orders are tried wherever a moment survives, and the relaxation keeps the starting symmetry unless such an order lowers it. All this is at 0 K, for perfectly ordered crystals, without zero-point energy, spin–orbit coupling or a Hubbard U. VASP gives the energies, forces and stresses, and our own optimiser moves the atoms and the cell, with the stress corrected for the finite cutoff."}, "structure": {"cell": {"a": 3.701}, "sites": [["Pt", "1a", 0, 0, 0], ["Cu", "3c", 0, 0.5, 0.5]], "relaxed_in": "optB86b-vdW", "starting_structure": "a calculated one from the Materials Project", "before_relaxation": {"space_group": "Pm-3m", "cell": {"a": 3.683}, "sites": [["Pt", "1a", 0, 0, 0], ["Cu", "3c", 0, 0.5, 0.5]]}}, "values": {"volume_Å3_per_atom": 12.67, "density_g_per_cm3": 12.64, "formation_energy_eV_per_atom": -0.137, "band_gap_eV": 0.0, "magnetic_order": "none"}, "notes_on_the_results": {"notes": ["Relaxed PtCu₃: space group Pm-3m, 4 atoms in the primitive cell, 12.67 Å³ per atom, 12.64 g/cm³", "Neighbours: Pt has 12 Cu at 2.62 Å [cuboctahedron]. Cu has 4 Pt at 2.62 Å and 8 Cu at 2.62 Å [cuboctahedron]. The shortest Pt–Pt distance is 3.70 Å.", "Formation energy: −0.137 eV per atom, from fcc Pt (space group Fm-3m) and fcc Cu (space group Fm-3m).", "Magnetism: no moments. No lower state came from starting with parallel spins.", "Band gap (optB86b-vdW): none, so it is a metal. The density of states at the Fermi level, averaged over about 0.1 eV, is 0.41 per eV per atom."]}, "run_times": {"this_calculation": ["VASP, optB86b-vdW single point, 3 runs (4 atoms, light settings): from 14 s (5×5×5 k-mesh, spin-polarised) to 18 s (500 k-points, spin-polarised) on 16 vCPUs (Intel Xeon), summing to 46 s.", "The learned potential PET-OMat, finite-difference Hessian to precondition DFT's relaxation, 2 runs (4 atoms): 7 to 9 s each on 4 vCPUs (AMD EPYC).", "VASP, optB86b-vdW relaxation, 2 runs (4 atoms, 3 steps): 36 s (500 k-points) and 1.8 min (2,000 k-points) on 16 vCPUs.", "VASP, optB86b-vdW single point with band energies (4 atoms, 864 k-points, bands at 85 k-points): 25 s on 16 vCPUs (Intel Xeon).", "Together these used 58 vCPU-minutes."]}}